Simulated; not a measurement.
{"series": "Interstitial C at the interface, for amorphous Al₂O₃ between electrodes, by the electrode", "what_changes": "the electrode", "about": "These values are gathered from the members' own records, and the series may have further members that aren't given here. A pair of members is compared in the methods that have both. The methods disagree on it if two put it in opposite orders, each by more than any stated margin, and it's otherwise too close to tell if one is within that margin. Signs are counted likewise. A percentage is null where the mean size is within the margin. Agreement between methods doesn't show that they're right.", "quantities": [{"quantity": "the formation energy at the electrode's Fermi level, with atoms from their elements, in eV", "methods_and_checks": ["Plane-wave PAW DFT, with waves that fade out about a cutoff of 510 eV and end at 561, a shifted 2×2×1 k-mesh and 0.2 eV of Gaussian smearing, extrapolated to none. The meta-GGA r²SCAN relaxed all the atoms, and so did the screened hybrid HSE06 for a defect that was put over 3.5 Å into the oxide. The other values, with the meta-GGA LAK's and the GGA PBEsol's, are single points on r²SCAN's structures. Each functional's last run had a search for lower electronic states, and a free spin unless a note says otherwise. A hybrid gives the oxide the widest gap of these, and is the least suited to the metal. Against 10 measured barriers for electrons, in stacks with stoichiometric interfaces, HSE06 was 1.34 eV off on average (42% of their size), mostly too low. That failed our check, as it did no better between like cases than predicting no change. Against 8 measured barriers for electrons, in stacks with oxidised interfaces, HSE06 was 0.80 eV off on average (25% of their size), mostly too low. That failed our check, as it did no better between like cases than predicting no change. A defect's shift of the barrier had the measured sign in 9 of 9 cases in HSE06, as a median over sites, though 7 of those medians were under 0.1 eV. No formation energy or size of a shift was checked. The members also differ in their sites' own bonding. Each stack has its own density, of 6 to 11 × 10¹³ defects per cm², and no energy is corrected to a lone defect."], "members": [{"member": "Mo(110) with 6.2 more O per nm², in the electrode's outer plane at interface 1", "HSE06": -0.35, "LAK": 0.26, "r²SCAN": -0.22, "PBEsol": -0.41}, {"member": "Mo(110), 1.3 Å from the electrode's outer plane at interface 1", "note": "In r²SCAN the bonding also changed over 5 Å from the defect (O126–Al228), which is particular to this model, and the bands' shifts include that dipole. The barrier's shift is this form's, and not the defect's in general. In r²SCAN another form, in which no atom has left its site, is 0.36 eV higher, and at this cell's density shifts it by +0.05 eV instead of −0.24. ", "HSE06": 0.16, "LAK": 0.49, "r²SCAN": 0.09, "PBEsol": -0.01}, {"member": "Ru(0001), 1.1 Å from the electrode's outer plane at interface 1", "note": "The defect's forces on r²SCAN's structure reach 0.6 eV/Å in HSE06, so a relaxation of its own would lower that energy. With a free spin HSE06 makes a false magnet of this electrode (0.30 μB on its average atom), so its values here have no spin. ", "HSE06": 0.25, "LAK": 0.6, "PBEsol": 0.27}, {"member": "TiN(001) with 5.2 more O per nm², 1.9 Å from the electrode's outer plane at interface 1", "note": "The barrier's shift is this form's, and not the defect's in general. In r²SCAN another form, in which no atom has left its site, is 0.86 eV higher, and at this cell's density shifts it by +0.16 eV instead of −0.27. The defect's forces on r²SCAN's structure reach 1.1 eV/Å in HSE06 and 1.2 eV/Å in PBEsol, so a relaxation of its own would lower that energy. "}]}, {"quantity": "the shift of the electron barrier at the nearer interface, scaled in proportion to 10¹⁴ defects per cm², in eV", "methods_and_checks": ["Plane-wave PAW DFT, with waves that fade out about a cutoff of 510 eV and end at 561, a shifted 2×2×1 k-mesh and 0.2 eV of Gaussian smearing, extrapolated to none. The meta-GGA r²SCAN relaxed all the atoms, and so did the screened hybrid HSE06 for a defect that was put over 3.5 Å into the oxide. The other values, with the meta-GGA LAK's and the GGA PBEsol's, are single points on r²SCAN's structures. Each functional's last run had a search for lower electronic states, and a free spin unless a note says otherwise. A hybrid gives the oxide the widest gap of these, and is the least suited to the metal. Against 10 measured barriers for electrons, in stacks with stoichiometric interfaces, HSE06 was 1.34 eV off on average (42% of their size), mostly too low. That failed our check, as it did no better between like cases than predicting no change. Against 8 measured barriers for electrons, in stacks with oxidised interfaces, HSE06 was 0.80 eV off on average (25% of their size), mostly too low. That failed our check, as it did no better between like cases than predicting no change. A defect's shift of the barrier had the measured sign in 9 of 9 cases in HSE06, as a median over sites, though 7 of those medians were under 0.1 eV. No formation energy or size of a shift was checked. The members also differ in their sites' own bonding. Each stack has its own density, of 6 to 11 × 10¹³ defects per cm², and no energy is corrected to a lone defect."], "members": [{"member": "Mo(110) with 6.2 more O per nm², in the electrode's outer plane at interface 1", "HSE06": 0.21, "LAK": 0.19, "r²SCAN": 0.2, "PBEsol": 0.19}, {"member": "Mo(110), 1.3 Å from the electrode's outer plane at interface 1", "note": "In r²SCAN the bonding also changed over 5 Å from the defect (O126–Al228), which is particular to this model, and the bands' shifts include that dipole. The barrier's shift is this form's, and not the defect's in general. In r²SCAN another form, in which no atom has left its site, is 0.36 eV higher, and at this cell's density shifts it by +0.05 eV instead of −0.24. ", "HSE06": -0.27, "LAK": -0.28, "r²SCAN": -0.27, "PBEsol": -0.25}, {"member": "Ru(0001), 1.1 Å from the electrode's outer plane at interface 1", "note": "The defect's forces on r²SCAN's structure reach 0.6 eV/Å in HSE06, so a relaxation of its own would lower that energy. With a free spin HSE06 makes a false magnet of this electrode (0.30 μB on its average atom), so its values here have no spin. ", "HSE06": 0.06, "LAK": 0.05, "r²SCAN": 0.05, "PBEsol": 0.04}, {"member": "TiN(001) with 5.2 more O per nm², 1.9 Å from the electrode's outer plane at interface 1", "note": "The barrier's shift is this form's, and not the defect's in general. In r²SCAN another form, in which no atom has left its site, is 0.86 eV higher, and at this cell's density shifts it by +0.16 eV instead of −0.27. The defect's forces on r²SCAN's structure reach 1.1 eV/Å in HSE06 and 1.2 eV/Å in PBEsol, so a relaxation of its own would lower that energy. ", "HSE06": -0.4}]}]}